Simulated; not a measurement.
{"formula": "C17H14N4OS", "space_group": "P-1", "property": "orbital make-up of the electronic states", "method": {"name": "r²SCAN+rVV10, with Löwdin's projections of the states", "program": "our DFT code", "known_error": "In our tests on 61 crystals, our DFT code and VASP agreed within 0.05 eV on a centre and 1 point on a share nine times in ten, but another choice of orbitals often changes a share by 10 to 60% of itself, and typically moves a centre by 0.1 eV, or by 0.3 for an early metal's d and 0.7 for a metal's p."}, "notes": ["Our DFT code projects the states on free atoms' orbitals, made orthogonal by Löwdin's method, and our own script averages over energy, so counts and shares are approximate.", "A shell's centre is the mean energy of the middle 80% of its filled states, over all its element's atoms, and its marks are the means around their 10% and 90% points. Its count includes its share of the bonds, so a formally empty shell has one too.", "Energies are from the valence-band top, and states are counted down to −12 eV. A shell may have gaps between its marks, so its centre is a mean and needn't be a level. Weight in a distant band can pull a mark far out, and the centre too.", "The shares of the highest filled and the lowest empty state are means over any states that are degenerate with them. Those within 0.3 eV can differ, since a flatter band nearby can outweigh that state.", "The rest of the states lies in shells that aren't named, such as most elements' outer s, or in no orbital, as between the atoms.", "The remaining notes are on the crystal's structure and ground state.", "In a crystal of molecules, the gap in r²SCAN+rVV10 was typically 35 to 45% narrower than by G₀W₀ in our tests."], "caution": "Some of these results are doubtful; see the notes after them.", "values": {"filled_shells": {"C 2p": {"electrons_per_atom": 2.7, "centre_eV": -5.21, "lower_mark_eV": -9.7, "upper_mark_eV": -1.4}, "H 1s": {"electrons_per_atom": 0.7, "centre_eV": -5.92, "lower_mark_eV": -10.1, "upper_mark_eV": -3.1}, "O 2p": {"electrons_per_atom": 4.6, "centre_eV": -3.21, "lower_mark_eV": -6.6, "upper_mark_eV": -0.8}, "N 2p": {"electrons_per_atom": 3.4, "centre_eV": -4.37, "lower_mark_eV": -10.1, "upper_mark_eV": -0.7}, "S 3p": {"electrons_per_atom": 3.9, "centre_eV": -3.03, "lower_mark_eV": -6.9, "upper_mark_eV": -0.7}}, "shares_within_0.3_eV_of_the_valence_band_top_percent": {"N 2p": 44, "C 2p": 38, "S 3p": 7, "O 2p": 5, "H 1s": 4, "the rest": 2}, "shares_within_0.3_eV_of_the_conduction_band_bottom_percent": {"C 2p": 70, "N 2p": 18, "O 2p": 3, "H 1s": 3, "S 3p": 2, "the rest": 4}, "shares_of_the_highest_filled_state_percent": {"N 2p": 46, "C 2p": 41, "O 2p": 7, "H 1s": 3, "S 3p": 1, "the rest": 2}, "shares_of_the_lowest_empty_state_percent": {"C 2p": 70, "N 2p": 17, "O 2p": 5, "H 1s": 4, "S 3p": 1, "the rest": 3}}, "structure": {"cell": {"a": 7.657, "b": 9.632, "c": 9.916, "alpha": 98.77, "beta": 97.02, "gamma": 98.61}, "sites": [["C", "2i", 0.0063, 0.4245, 0.3421], ["C", "2i", 0.0108, 0.7794, 0.5666], ["C", "2i", 0.0235, 0.7488, 0.1246], ["C", "2i", 0.0314, 0.7464, 0.9848], ["C", "2i", 0.1185, 0.8619, 0.2219], ["C", "2i", 0.1347, 0.8589, 0.9426], ["C", "2i", 0.175, 0.5741, 0.6586], ["C", "2i", 0.1923, 0.7869, 0.5625], ["C", "2i", 0.2248, 0.9749, 0.1808], ["C", "2i", 0.2307, 0.9724, 0.0397], ["C", "2i", 0.2774, 0.6821, 0.6096], ["C", "2i", 0.3275, 0.0936, 0.281], ["C", "2i", 0.4127, 0.6011, 0.1849], ["C", "2i", 0.4254, 0.2248, 0.2417], ["C", "2i", 0.473, 0.2601, 0.6138], ["C", "2i", 0.4738, 0.2791, 0.8673], ["C", "2i", 0.4763, 0.6908, 0.6185], ["H", "2i", 0.0452, 0.3423, 0.0896], ["H", "2i", 0.0582, 0.1389, 0.4685], ["H", "2i", 0.0578, 0.3387, 0.843], ["H", "2i", 0.091, 0.5084, 0.3068], ["H", "2i", 0.1105, 0.8641, 0.3302], ["H", "2i", 0.1391, 0.859, 0.8338], ["H", "2i", 0.2349, 0.4889, 0.6953], ["H", "2i", 0.266, 0.8744, 0.5247], ["H", "2i", 0.3096, 0.0601, 0.0058], ["H", "2i", 0.3326, 0.2843, 0.1924], ["H", "2i", 0.3798, 0.3238, 0.9286], ["H", "2i", 0.4379, 0.7716, 0.0682], ["H", "2i", 0.481, 0.8012, 0.8293], ["H", "2i", 0.4871, 0.4146, 0.4018], ["O", "2i", 0.3237, 0.4991, 0.1046], ["N", "2i", 0.0889, 0.3234, 0.3863], ["N", "2i", 0.3421, 0.0953, 0.4126], ["N", "2i", 0.4213, 0.6205, 0.3253], ["N", "2i", 0.4482, 0.2213, 0.4774], ["S", "2i", 0.3612, 0.1535, 0.7167]], "relaxed_in": "r²SCAN+rVV10", "starting_structure": "a measured one from the Crystallography Open Database"}, "ground_state": {"method": "r²SCAN+rVV10", "program": "our DFT code", "energy_above_hull_meV_per_atom": 239, "magnetic_order": "none"}, "notes_on_the_results": {"notes": ["What a shell has below the lowest energy that is counted, as in the 2s bands of N, O and F, is left out, so its count can be short. That limit may run through a band here, so the marks and centres of H 1s and N 2p may depend on it.", "The remaining notes are on the crystal's structure and ground state.", "Its volume ends 7% smaller than in the measured structure from which it began. The calculation leaves out thermal and zero-point expansion."]}, "run_times": {"this_property": ["Our DFT code, r²SCAN+rVV10 single point with density of states (74 atoms, 36 k-points, 288-point k-mesh for the density of states): 4.5 min on 16 vCPUs (Intel Xeon)."]}}